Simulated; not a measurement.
{"series": "Crystals in P6/mmm with 1 Ca and 2+3 X in the primitive cell: Hall coefficients", "what_changes": "the element X, and at times its site or the structure's type", "about": "These values are gathered from the members' own records, and the series may have further members that aren't given here. A pair of members is compared in the methods that have both. The methods disagree on it if two put it in opposite orders, each by more than any stated margin, and it's otherwise too close to tell if one is within that margin. Signs are counted likewise. A percentage is null where the mean size is within the margin. Agreement between methods doesn't show that they're right.", "quantities": [{"quantity": "the mean weak-field Hall coefficient at 295 K, for equal mean free paths, in 1e-10 m³/C", "methods_and_checks": ["Plane-wave PAW DFT, on perfect crystals at zero pressure, some of which may really be disordered, or stable only at another pressure or temperature. The main method is r²SCAN. Every method takes the main one's 0 K lattice. The transport is semiclassical, and the scattering isn't calculated: all states are assumed to have equal paths. The mean is a third of the Hall tensor's trace, and is negative for electrons. Our Hall coefficients missed their lab check, which was fixed beforehand for equal paths. In 15 nonmagnetic compounds at room temperature, two of them silicides and none an aluminide, the main method's differed from the measured ones by a median 59%, with one sign wrong, and 5 of 14 elements' signs were wrong too. For equal times the compounds' differed by 57%, with no sign wrong. With the phonons' own scattering they differed by 39%, with no sign wrong, in the 14 that gave a value. Most of the measurements are of films or were read off figures, and three doubtful ones were left out. Other studies of three of our worst misses, which we looked for only afterwards, differ from those used by up to tenfold and lie nearer to ours, so these figures may overstate our errors up to twofold."], "members": [{"member": "CaCu5 (P6/mmm)", "r²SCAN": -1.47, "PBEsol": -1.29, "LAK": -1.4, "HSE06": -1.55}, {"member": "CaZn5 (P6/mmm)", "note": "In HSE06 the program warned of a possible lower state, with a gap or unpaired spins, though true metals can get that warning too. None was searched for.", "r²SCAN": 1.3, "PBEsol": 1.14, "LAK": 1.34, "HSE06": 1.34}, {"member": "CaPd5 (P6/mmm)", "note": "In HSE06 the program warned of a possible lower state, with a gap or unpaired spins, though true metals can get that warning too. None was searched for. The mean Hall coefficient's sign depends on the scattering: r²SCAN's for equal paths is the opposite of that for equal times, and so may be wrong. In r²SCAN its bands' parts of the mean Hall coefficient for equal paths nearly cancel, so unequal scattering could change even its sign.", "r²SCAN": 0.343, "PBEsol": 0.288, "LAK": 0.458, "HSE06": 0.5, "r²SCAN with spin–orbit coupling": 0.385}, {"member": "CaPt5 (P6/mmm)", "note": "In HSE06 the program warned of a possible lower state, with a gap or unpaired spins, though true metals can get that warning too. None was searched for. The mean Hall coefficient's sign depends on the scattering: r²SCAN's for equal paths is the opposite of that for equal times, and so may be wrong. In r²SCAN its bands' parts of the mean Hall coefficient for equal paths nearly cancel, so unequal scattering could change even its sign.", "r²SCAN": -1.54, "PBEsol": -1.52, "LAK": -1.58, "HSE06": -1.82, "r²SCAN with spin–orbit coupling": -0.074}], "agreement": {"margin": 0.05, "all methods": {"on_each_member's_sign": {"agree": 4, "disagree": 0}, "on_each_pair's_order": {"agree": 6, "disagree": 0}}, "PBEsol against r²SCAN": {"on_each_member's_sign": {"agree": 4, "disagree": 0}, "on_each_pair's_order": {"agree": 6, "disagree": 0}, "mean_difference": -0.00375, "mean_absolute_difference_as_percent_of_the_mean_size": 8.9, "mean_absolute_difference_in_changes_between_members_as_percent_of_their_mean_size": 10.6}, "LAK against r²SCAN": {"on_each_member's_sign": {"agree": 4, "disagree": 0}, "on_each_pair's_order": {"agree": 6, "disagree": 0}, "mean_difference": 0.0463, "mean_absolute_difference_as_percent_of_the_mean_size": 5.7, "mean_absolute_difference_in_changes_between_members_as_percent_of_their_mean_size": 4.8}, "HSE06 against r²SCAN": {"on_each_member's_sign": {"agree": 4, "disagree": 0}, "on_each_pair's_order": {"agree": 6, "disagree": 0}, "mean_difference": -0.0408, "mean_absolute_difference_as_percent_of_the_mean_size": 12.0, "mean_absolute_difference_in_changes_between_members_as_percent_of_their_mean_size": 13.8}, "r²SCAN with spin–orbit coupling against r²SCAN": {"on_each_member's_sign": {"agree": 2, "disagree": 0}, "on_each_pair's_order": {"agree": 1, "disagree": 0}, "mean_difference": 0.754, "mean_absolute_difference_as_percent_of_the_mean_size": 80.1, "mean_absolute_difference_in_changes_between_members_as_percent_of_their_mean_size": 75.6}}}, {"quantity": "the mean weak-field Hall coefficient at 295 K, for equal relaxation times, in 1e-10 m³/C", "methods_and_checks": ["Plane-wave PAW DFT, on perfect crystals at zero pressure, some of which may really be disordered, or stable only at another pressure or temperature. The main method is r²SCAN. Every method takes the main one's 0 K lattice. The transport is semiclassical, and the scattering isn't calculated: all states are assumed to have equal times. The mean is a third of the Hall tensor's trace, and is negative for electrons. Our Hall coefficients missed their lab check, which was fixed beforehand for equal paths. In 15 nonmagnetic compounds at room temperature, two of them silicides and none an aluminide, the main method's differed from the measured ones by a median 59%, with one sign wrong, and 5 of 14 elements' signs were wrong too. For equal times the compounds' differed by 57%, with no sign wrong. With the phonons' own scattering they differed by 39%, with no sign wrong, in the 14 that gave a value. Most of the measurements are of films or were read off figures, and three doubtful ones were left out. Other studies of three of our worst misses, which we looked for only afterwards, differ from those used by up to tenfold and lie nearer to ours, so these figures may overstate our errors up to twofold."], "members": [{"member": "CaCu5 (P6/mmm)", "r²SCAN": -1.04, "PBEsol": -0.778, "LAK": -0.926, "HSE06": -1.24}, {"member": "CaZn5 (P6/mmm)", "note": "In HSE06 the program warned of a possible lower state, with a gap or unpaired spins, though true metals can get that warning too. None was searched for.", "r²SCAN": 0.89, "PBEsol": 0.653, "LAK": 0.961, "HSE06": 0.912}, {"member": "CaPd5 (P6/mmm)", "note": "In HSE06 the program warned of a possible lower state, with a gap or unpaired spins, though true metals can get that warning too. None was searched for. The mean Hall coefficient's sign depends on the scattering: r²SCAN's for equal paths is the opposite of that for equal times, and so may be wrong. In r²SCAN its bands' parts of the mean Hall coefficient for equal paths nearly cancel, so unequal scattering could change even its sign.", "r²SCAN": -0.628, "PBEsol": -0.413, "LAK": -1.01, "HSE06": -1.01, "r²SCAN with spin–orbit coupling": -0.732}, {"member": "CaPt5 (P6/mmm)", "note": "In HSE06 the program warned of a possible lower state, with a gap or unpaired spins, though true metals can get that warning too. None was searched for. The mean Hall coefficient's sign depends on the scattering: r²SCAN's for equal paths is the opposite of that for equal times, and so may be wrong. In r²SCAN its bands' parts of the mean Hall coefficient for equal paths nearly cancel, so unequal scattering could change even its sign.", "r²SCAN": 1.18, "PBEsol": 1.16, "LAK": 1.26, "HSE06": 0.57, "r²SCAN with spin–orbit coupling": 1.77}], "agreement": {"margin": 0.05, "all methods": {"on_each_member's_sign": {"agree": 4, "disagree": 0}, "on_each_pair's_order": {"agree": 4, "disagree": 2}}, "PBEsol against r²SCAN": {"on_each_member's_sign": {"agree": 4, "disagree": 0}, "on_each_pair's_order": {"agree": 6, "disagree": 0}, "mean_difference": 0.055, "mean_absolute_difference_as_percent_of_the_mean_size": 19.6, "mean_absolute_difference_in_changes_between_members_as_percent_of_their_mean_size": 21.2}, "LAK against r²SCAN": {"on_each_member's_sign": {"agree": 4, "disagree": 0}, "on_each_pair's_order": {"agree": 5, "disagree": 1}, "mean_difference": -0.0292, "mean_absolute_difference_as_percent_of_the_mean_size": 17.3, "mean_absolute_difference_in_changes_between_members_as_percent_of_their_mean_size": 18.3}, "HSE06 against r²SCAN": {"on_each_member's_sign": {"agree": 4, "disagree": 0}, "on_each_pair's_order": {"agree": 5, "disagree": 1}, "mean_difference": -0.292, "mean_absolute_difference_as_percent_of_the_mean_size": 32.5, "mean_absolute_difference_in_changes_between_members_as_percent_of_their_mean_size": 25.4}, "r²SCAN with spin–orbit coupling against r²SCAN": {"on_each_member's_sign": {"agree": 2, "disagree": 0}, "on_each_pair's_order": {"agree": 1, "disagree": 0}, "mean_difference": 0.243, "mean_absolute_difference_as_percent_of_the_mean_size": 38.4, "mean_absolute_difference_in_changes_between_members_as_percent_of_their_mean_size": 38.4}}}, {"quantity": "the transverse magnetoresistance at 295 K, in 10 T and for a path of 10 nm, in %", "methods_and_checks": ["Plane-wave PAW DFT, on perfect crystals at zero pressure, some of which may really be disordered, or stable only at another pressure or temperature. The main method is r²SCAN. Every method takes the main one's 0 K lattice. The transport is semiclassical, and the scattering isn't calculated: all states are assumed to have equal paths. It's a mean over three axes at right angles, and has no lab check."], "members": [{"member": "CaCu5 (P6/mmm)", "r²SCAN": 3.0, "PBEsol": 3.1, "LAK": 3.1, "HSE06": 3.0}, {"member": "CaZn5 (P6/mmm)", "note": "In HSE06 the program warned of a possible lower state, with a gap or unpaired spins, though true metals can get that warning too. None was searched for.", "r²SCAN": 2.5, "PBEsol": 2.6, "LAK": 2.6, "HSE06": 2.7}, {"member": "CaPd5 (P6/mmm)", "note": "In HSE06 the program warned of a possible lower state, with a gap or unpaired spins, though true metals can get that warning too. None was searched for.", "r²SCAN": 2.1, "PBEsol": 2.2, "LAK": 2.1, "HSE06": 2.0, "r²SCAN with spin–orbit coupling": 1.9}, {"member": "CaPt5 (P6/mmm)", "note": "In HSE06 the program warned of a possible lower state, with a gap or unpaired spins, though true metals can get that warning too. None was searched for.", "r²SCAN": 2.5, "PBEsol": 2.5, "LAK": 2.5, "HSE06": 2.7, "r²SCAN with spin–orbit coupling": 1.6}], "agreement": {"margin": 0.01, "all methods": {"on_each_member's_sign": {"agree": 4, "disagree": 0}, "on_each_pair's_order": {"agree": 4, "disagree": 1, "too_close_to_tell": 1}}, "PBEsol against r²SCAN": {"on_each_member's_sign": {"agree": 4, "disagree": 0}, "on_each_pair's_order": {"agree": 5, "disagree": 0, "too_close_to_tell": 1}, "mean_difference": 0.075, "mean_absolute_difference_as_percent_of_the_mean_size": 3.0, "mean_absolute_difference_in_changes_between_members_as_percent_of_their_mean_size": 11.1}, "LAK against r²SCAN": {"on_each_member's_sign": {"agree": 4, "disagree": 0}, "on_each_pair's_order": {"agree": 5, "disagree": 0, "too_close_to_tell": 1}, "mean_difference": 0.05, "mean_absolute_difference_as_percent_of_the_mean_size": 2.0, "mean_absolute_difference_in_changes_between_members_as_percent_of_their_mean_size": 14.8}, "HSE06 against r²SCAN": {"on_each_member's_sign": {"agree": 4, "disagree": 0}, "on_each_pair's_order": {"agree": 5, "disagree": 0, "too_close_to_tell": 1}, "mean_difference": 0.075, "mean_absolute_difference_as_percent_of_the_mean_size": 5.0, "mean_absolute_difference_in_changes_between_members_as_percent_of_their_mean_size": 40.7}, "r²SCAN with spin–orbit coupling against r²SCAN": {"on_each_member's_sign": {"agree": 2, "disagree": 0}, "on_each_pair's_order": {"agree": 0, "disagree": 1}, "mean_difference": -0.55, "mean_absolute_difference_as_percent_of_the_mean_size": 23.9, "mean_absolute_difference_in_changes_between_members_as_percent_of_their_mean_size": 175.0}}}]}